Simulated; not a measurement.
{"formula": "TeCl4", "space_group": "C2/c", "property": "relaxed structure and ground state", "method": {"name": "LDA", "program": "dft", "in_general": "The crystal is relaxed with density functional theory in a plane-wave PAW code, using LDA, the local density approximation, with spin. DFT starts from a learned potential's guess (PET-MAD or PET-OMat) where that lies near the starting structure, and from the starting structure too where the guess goes far. A few collinear magnetic orders are tried wherever a moment survives, and the relaxation keeps the starting symmetry unless such an order lowers it. All this is at 0 K, for perfectly ordered crystals, without zero-point energy, spin–orbit coupling, a Hubbard U or long-range dispersion forces.", "caveats": ["Its PAW files were made for PBE, and in tests two programs' LDA formation energies typically differed by 0.01 eV per atom, and by 0.02 in oxides."]}, "values": {"volume_Å3_per_atom": 26.85, "density_g_per_cm3": 3.33, "formation_energy_eV_per_atom": -0.796, "band_gap_eV": 2.76, "least_direct_gap_eV": 2.83, "magnetic_order": "none"}, "structure": {"cell": {"a": 16.281, "b": 10.154, "c": 14.553, "beta": 116.78}, "sites": [["Te", "8f", 0.0011, 0.23, 0.394], ["Te", "8f", 0.1448, 0.4754, 0.8214], ["Cl", "8f", 0.0006, 0.4895, 0.8811], ["Cl", "8f", -0.0005, 0.0001, 0.3764], ["Cl", "8f", 0.1163, 0.2418, 0.0555], ["Cl", "8f", 0.1219, 0.2383, 0.561], ["Cl", "8f", 0.1347, 0.2449, 0.3175], ["Cl", "8f", 0.1332, 0.2442, 0.8121], ["Cl", "8f", 0.2508, 0.4908, 0.7539], ["Cl", "8f", 0.2522, 0.4819, 0.996]], "relaxed_in": "LDA", "starting_structure": "a measured one from the Crystallography Open Database", "before_relaxation": {"space_group": "C2/c", "cell": {"a": 17.076, "b": 10.404, "c": 15.252, "beta": 116.82}, "sites": [["Te", "8f", 0.0026, 0.233, 0.3911], ["Te", "8f", 0.1421, 0.4726, 0.819], ["Cl", "8f", 0.0004, 0.4872, 0.8784], ["Cl", "8f", 0.0009, 0.0115, 0.3774], ["Cl", "8f", 0.1064, 0.2408, 0.0585], ["Cl", "8f", 0.1166, 0.2384, 0.5472], ["Cl", "8f", 0.1334, 0.2482, 0.3156], ["Cl", "8f", 0.1339, 0.2503, 0.8107], ["Cl", "8f", 0.2426, 0.4855, 0.7566], ["Cl", "8f", 0.2451, 0.4745, 0.9826]]}}, "measured": ["Measured at an unlisted temperature: a = 17.076 Å, b = 10.404 Å, c = 15.252 Å and β = 116.82° (Buss and Krebs, Inorganic Chemistry 10, 2795, 1971; COD 4344202). The relaxed volume is 11.2% smaller. In the measured cell, the relaxed fractional coordinates put every atom within 0.20 Å of its measured place."], "notes_on_the_results": {"notes": ["Relaxed TeCl₄: space group C2/c, 40 atoms in the primitive cell, 26.85 Å³ per atom, 3.33 g/cm³", "Neighbours: Te1 and Te2 have 6 Cl (3 at 2.34 to 2.35 and 3 at 2.83 to 2.87 Å) [TeCl₃ trigonal pyramid]. Cl1 and Cl5 have 3 Te at 2.83 to 2.87 Å. Cl2, Cl3, Cl4, Cl6, Cl7 and Cl8 have 1 Te at 2.34 to 2.35 Å.", "The strongest bonds, judged by their lengths, form separate Te₄Cl₁₆ groups, and the shortest contact between those is Cl–Cl at 3.43 Å.", "Formation energy: −0.796 eV per atom, from trigonal Te (space group P3_121) and Cl₂ molecules.", "Magnetism: no moments survive from a start with parallel spins.", "Band gap (LDA): 2.76 eV, indirect, from a point near k = (0.8, 0.06, −0.67) to the zone-boundary point k = (0.5, 0.5, 0). The least direct gap is 2.83 eV, at the zone-boundary point k = (0.5, 0.5, 0). Here k is in the reciprocal axes of the conventional cell."]}, "run_times": {"this_calculation": ["The learned potential PET-MAD, first guess at the structure, which DFT may not use (40 atoms): 17 s on 4 vCPUs (AMD EPYC).", "LDA single point (40 atoms, 15 k-points, spin-polarised): 20 s on 16 vCPUs (Intel Xeon).", "LDA relaxation, 2 runs (40 atoms): 25 s (15 k-points, 8 steps) and 31 s (48 k-points, 2 steps) on 16 vCPUs.", "LDA single point with band energies, 3 runs (40 atoms, 15 k-points): from 24 s (bands at 26 k-points) to 48 s (bands at 37 k-points) on 16 vCPUs (AMD EPYC), summing to 1.7 min.", "Together these used 48 vCPU-minutes."]}}